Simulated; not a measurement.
{"formula": "Ca3Ag2Zn9", "space_group": "Immm", "property": "plasma frequency and Fermi velocity", "method": {"name": "r²SCAN", "program": "The DFT code and BoltzTraP2 26.3.1", "known_error": "In our tests on 28 metals, its plasma frequencies missed the measured ones by 13% in the median and were mostly too high, most of all in the magnets Fe and FeSn, at 1.7 and 2.6 times the measured."}, "notes": ["BoltzTraP2 interpolated the bands from 903 irreducible k-points. The sums over the Fermi surface are at 300 K, without spin–orbit coupling. The plasma frequency is Drude's, unscreened. All electrons are taken to have one mean free path λ, which isn't calculated. Correlations that make electrons heavier are left out."], "structure": {"cell": {"a": 4.415, "b": 8.825, "c": 13.317}, "sites": [["Ca", "2a", 0, 0, 0], ["Ca", "4i", 0, 0, 0.2969], ["Ag", "4h", 0, 0.1937, 0.5], ["Zn", "2d", 0.5, 0, 0.5], ["Zn", "8l", 0, 0.2855, 0.1321], ["Zn", "8l", 0, 0.3544, 0.3305]], "relaxed_in": "r²SCAN", "starting_structure": "a calculated one from the Alexandria database"}, "values": {"plasma_frequency_eV": 4.55, "rms_fermi_velocity_1e5_m_per_s": 6.35, "resistivity_times_mean_free_path_1e-16_ohm_m2": 16.4, "lowest_plasma_frequency_eV": 4.14, "highest_plasma_frequency_eV": 5.25, "resistivity_times_mean_free_path_along_best_axis_1e-16_ohm_m2": 12.6, "resistivity_times_mean_free_path_along_worst_axis_1e-16_ohm_m2": 19.4}, "ground_state": {"method": "r²SCAN", "program": "dft", "energy_above_hull_meV_per_atom": 9, "magnetic_order": "none"}, "notes_on_the_results": {"notes": ["The plasma frequency is 5.25 eV along a, 4.16 along b and 4.14 along c, with a root mean square of 4.55. On their own k-mesh, these sums have 0.36 states per eV and atom at the Fermi level.", "The resistivity times λ is 12.6 × 10⁻¹⁶ Ω m² along a, 19.4 along b and 19.4 along c, with a harmonic mean of 16.4."]}, "run_times": {"this_property": ["r²SCAN single point with band energies, 7 runs (14 atoms, 189 k-points): from 14 s (bands at 60 k-points) to 44 s (bands at 903 k-points) on 16 vCPUs (AMD EPYC), summing to 3.6 min.", "BoltzTraP2, band interpolation and Boltzmann transport, 4 runs (14 atoms, 9 bands): from 7 s (60 irreducible k-points) to 12 s (903 irreducible k-points) on 4 vCPUs (AMD EPYC), summing to 39 s.", "Together these used 60 vCPU-minutes."]}}